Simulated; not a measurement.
{"formula": "Rb2K2CdAs2", "space_group": "R-3m", "property": "band gap under pressure", "method": {"name": "r²SCAN+rVV10, from cells of slightly less and more volume with the shape and atoms relaxed, at 0 K", "program": "dft", "known_error": "In our tests of r²SCAN on nine mostly stiff crystals without moments, the gap's dE/d ln V was on average 1.0 eV from the measured one and its dE/dP 7 meV per GPa, though a soft crystal's error per GPa can be many times that."}, "caution": "The crystal's structure or ground state is in some doubt; see the notes after the results.", "structure": {"cell": {"a": 5.818, "c": 28.622}, "sites": [["Rb", "6c", 0, 0, 0.2073], ["K", "6c", 0, 0, 0.388], ["Cd", "3a", 0, 0, 0], ["As", "6c", 0, 0, 0.0865]], "relaxed_in": "r²SCAN+rVV10", "starting_structure": "a calculated one from the Open Quantum Materials Database"}, "values": {"gap_slope_with_pressure_meV_per_GPa": 87.6, "gap_slope_with_log_volume_eV": -1.41, "least_direct_gap_slope_with_log_volume_eV": -1.95, "hydrostatic_bulk_modulus_GPa": 16.1}, "ground_state": {"method": "r²SCAN+rVV10", "program": "dft", "energy_above_hull_meV_per_atom": 1, "band_gap_eV": 0.84, "magnetic_order": "none"}, "notes_on_the_results": {"notes": ["With 2% less and more volume (steps of 0.02 in ln V), and the shape and atoms relaxed, the pressure changes by +0.34 and −0.31 GPa, which is a bulk modulus of 16.1 GPa. Each 1% of volume changes a by 0.38% and c by 0.25%.", "The r²SCAN+rVV10 gap changes by +28 meV when squeezed and by −28 meV when stretched, so dE/d ln V is −1.41 eV and dE/dP is 87.6 meV per GPa.", "The least direct gap changes by +39 meV when squeezed and by −39 meV when stretched, so its dE/d ln V is −1.95 eV and its dE/dP is 120.8 meV per GPa.", "The remaining notes are on the crystal's structure and ground state.", "At its size, the gap in r²SCAN+rVV10 is typically 20 to 40% too narrow, by our tests, and can be under half the real one."]}, "run_times": {"this_property": ["r²SCAN+rVV10 relaxation in a fixed cell, 5 runs (7 atoms, 196 k-points): from 5 s (1 step) to 17 s (4 steps) on 16 vCPUs (Intel Xeon), summing to 55 s.", "r²SCAN+rVV10 single point with band energies, 3 runs (7 atoms, 108 k-points, bands at 21 k-points): 14 to 21 s each on 4 vCPUs (Intel Xeon), summing to 52 s.", "Together these used 18 vCPU-minutes."]}}